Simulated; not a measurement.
{"formula": "NaPuO(PO4)", "space_group": "C2/c", "property": "relaxed structure and formation energy", "method": {"name": "r²SCAN", "program": "dft", "known_error": "On compounds of Pa to Cm in our tests, with or without rVV10, it missed over 50 measured formation enthalpies by 0.07 to 0.08 eV per atom and 147 volumes by 2.2% on average."}, "notes": ["A learned potential took the relaxation's first steps, and DFT finished it. No distortion of lower symmetry was looked for, except any that an order of spins or orbitals brings, so the crystal may be unstable against one.", "The values with spin–orbit coupling rest on a further run, with no atom moved and the spins started along c. All the others leave it out. With Pa to Cm we haven't tested the coupling's effect on the formation energy against measurement, and it can differ much between functionals and between programs.", "The hull is built from a list of measured and predicted phases of these elements, in the same method. Most of those were relaxed by a learned potential and then loosely by DFT, which in a few left the potential's cell as it was.", "In our tests the cohesive energies of Th to Cm missed by up to 1 eV per atom.", "The density takes Pu's mass number as 244.", "A label such as O1 counts that element's sites, in the structure's order.", "Our list of phases has no other structure of this formula, so none was compared.", "A partly filled 5f shell has several states in r²SCAN, and a calculation can end in one that is up to 0.1 eV per atom above the lowest, with another gap and another ranking of the magnetic orders.", "The moments on plutonium are the spins alone, without the orbital moment, which opposes the spin and is usually as large or larger. The real moments on plutonium, and their order, may be quite different, or they may vanish.", "Plutonium has no stable isotope, so this crystal is radioactive.", "With spin–orbit coupling a gap in r²SCAN is usually too narrow, so it needn't be nearer the real one than the gap without.", "r²SCAN can choose the wrong magnetic order, or give one to a crystal that really has none."], "caution": "Some of these results are doubtful; see the notes after them.", "structure": {"cell": {"a": 7.295, "b": 9.036, "c": 7.747, "beta": 115.03}, "sites": [["Na", "4e", 0, 0.3374, 0.25], ["Pu", "4a", 0, 0, 0], ["P", "4e", 0, 0.6703, 0.25], ["O", "4e", 0, 0.087, 0.25], ["O", "8f", 0.0855, 0.2313, 0.638], ["O", "8f", 0.1658, 0.4327, 0.8886]], "relaxed_in": "r²SCAN", "before_relaxation": {"source": "a calculated one from the Alexandria database", "space_group": "C2/c", "cell": {"a": 7.307, "b": 9.09, "c": 7.756, "beta": 114.21}, "sites": [["Na", "4e", 0, 0.3364, 0.25], ["Pu", "4a", 0, 0, 0], ["P", "4e", 0, 0.67, 0.25], ["O", "4e", 0, 0.0847, 0.25], ["O", "8f", 0.0844, 0.2315, 0.6346], ["O", "8f", 0.1666, 0.4333, 0.8862]]}}, "values": {"formation_energy_eV_per_atom": -2.825, "energy_above_hull_meV_per_atom": 30, "cohesive_energy_eV_per_atom": 5.56, "band_gap_eV": 0.92, "gap_is_direct": true, "least_direct_gap_eV": 0.92, "density_g_per_cm3": 5.43, "volume_Å3_per_atom": 14.46, "magnetic_order": "ferromagnetic", "kind_of_order_is_decided_in_this_method": false, "net_moment_μB_per_formula_unit": 4.0, "formation_energy_with_spin_orbit_eV_per_atom": -2.841, "band_gap_with_spin_orbit_eV": 0.82, "dimensions_of_bonding": 3, "is_polar": false, "nearest_neighbours_Å": {"P–O": 1.54, "Pu–O": 2.09, "Na–O": 2.26}, "neighbours": {"Na": "7 O (3 at 2.26 to 2.42 and 4 at 2.84 to 2.96 Å)", "Pu": "6 O (2 at 2.09, 2 at 2.30 and 2 at 2.31 Å) [PuO₆ octahedron, uneven bonds]", "P": "4 O (2 at 1.54 and 2 at 1.55 Å)", "O1": "2 Pu at 2.09 Å and 1 Na at 2.26 Å", "O2": "1 P at 1.55 Å, 1 Pu at 2.31 Å and 2 Na at 2.84 and 2.96 Å", "O3": "1 P at 1.54 Å, 1 Pu at 2.30 Å and 1 Na at 2.42 Å"}, "shortest_distances_of_other_pairs_Å": {"Na–P": 3.01, "Na–Pu": 3.61, "Pu–Pu": 3.87}, "lowest_mixture_of_other_formulas": [{"formula": "Na5P3O10", "space_group": "C2/c", "share_of_atoms": 0.45, "formation_energy_eV_per_atom": -2.42, "structure_is_from": "the Materials Project"}, {"formula": "Pu2O(PO4)2", "space_group": "Cmce", "share_of_atoms": 0.325, "formation_energy_eV_per_atom": -2.954, "structure_is_by_analogy": true}, {"formula": "PuO2", "space_group": "Fm-3m", "share_of_atoms": 0.225, "formation_energy_eV_per_atom": -3.581, "structure_is_from": "the Materials Project"}], "energy_above_that_mixture_meV_per_atom": 30}, "notes_on_the_results": {"notes": ["Through its 7 O, Na shares edges with 2 Na, 4 Pu and 1 P, and corners with 4 P. Through its 6 O, Pu shares edges with 4 Na, and corners with 2 Pu (Pu–O–Pu 136°) and 4 P. Through its 4 O, P shares an edge with 1 Na, and corners with 4 Na and 4 Pu.", "The formation energy is relative to bcc Na, distorted δ-Pu (not its usual form, antiferromagnetic in r²SCAN, unlike the real metal), black P (measured enthalpies usually start from red P or else from white P, which lies higher) and O₂ molecules.", "The magnetic order is undecided, since the lowest states are too close to rank with confidence.", "The band gap is direct, at the zone-boundary point k = (0.5, 0.5, 0). Both edges of the gap belong to the majority spin. The valence bands are as high at the zone-boundary point k = (0, 1, 0), to within 0.01 eV. The conduction bands are as low at a point near k = (0.37, 0, −0.02), to within 0.01 eV. r²SCAN puts the filled 5f levels of plutonium too high and the empty ones too low, so the real gap may be much wider than r²SCAN's, as it was by 1.5 to 2 eV in our tests of three dioxides. Here k is in the reciprocal axes of the conventional cell."]}, "run_times": {"relaxation_and_ground_state": ["The learned potential PET-OMat, first guess at the structure, which DFT may not use (16 atoms): 10 s on 4 vCPUs (Intel Xeon).", "r²SCAN single point (16 atoms, 45 k-points, spin-polarised): 1.8 min on 4 vCPUs (Intel Xeon).", "r²SCAN single point, 19 runs (spin-polarised): from 11 s (16 atoms, 96 k-points, light settings) to 1.8 min (32 atoms, 96 k-points) on 16 vCPUs, summing to 13 min.", "r²SCAN relaxation (16 atoms, 100 k-points, spin-polarised, 8 steps): 4.1 min on 16 vCPUs (Intel Xeon).", "r²SCAN single point with band energies, 3 runs (16 atoms, spin-polarised): from 48 s (63 k-points, bands at 19 k-points) to 1.7 min (192 k-points, bands at 54 k-points) on 16 vCPUs (Intel Xeon), summing to 4.0 min.", "r²SCAN+SOC single point with band energies, 2 runs (16 atoms, 63 k-points): 6.4 min (bands at 19 k-points) and 10 min (with a search for the band edges over many further k-points) on 16 vCPUs (Intel Xeon).", "Together these used 10 vCPU-hours."]}}